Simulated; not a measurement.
{"property": "energy of a planar fault", "host": "CdS", "host_structure": "wurtzite", "fault": "I1 stacking fault on (0 0 0 1)", "condition": "+3% of normal strain", "series": ["The I1 stacking fault on (0 0 0 1) in wurtzite CdS, by normal strain"], "definition": "The energy is the excess over the perfect crystal, for each unit of the fault's area. The strain lies along the normal, with the plane's lattice held. Every functional's energy is at r²SCAN's constant normal stress, and counts the work done against that, which is most of the strain's effect, so their agreement on it says little.", "method": "r²SCAN, with plane waves and PAW, in a periodic cell of 30 atoms with no vacuum, and one fault in its 52 Å. The stacking defines the structure, so none was searched for. The atoms and the cell relaxed along the normal, keeping the threefold symmetry. The plane waves faded out smoothly about a cutoff of 390 eV, with Gaussian smearing of 0.01 eV, and energies are taken to zero width. It was relaxed on 7×7×1 (generalised) k-points, and its energy is on 11×11×1 (generalised). The DFT code's search for lower electronic states ran on each final structure, and included magnetic ones. HSE06, PBEsol and LDA repeated it as single points on r²SCAN's structures, at 300, 300 and 300 eV. The structures were scaled by 0.991 for PBEsol and 0.979 for LDA, which brings the pure host to that functional's own volume. HSE06 took the coarser mesh, and its energies add r²SCAN's change from that to the finer one. TASK gave band edges alone. There is no spin–orbit coupling, and no vibration or temperature. Neighbours are listed out to 3.10 Å, or to 1.22 times the nearest one's distance if that is more.", "known_errors": "Against measured intrinsic, I2 and single Shockley faults in 20 semiconductors, the median error was 10% (6 mJ/m²) in r²SCAN, 11% in HSE06, 18% in PBEsol and 29% in LDA. r²SCAN missed by a factor of 1.7 to 4.6 in ZnO, where it was low, and in GaN, InN, BeO, ZnS and ZnSe, where it was high. Other stackings' energies weren't checked. Cells half as long again moved 14 faults' energies by 1.2 mJ/m² (0.5%) on average, and at most by 9 (2.5%). The effect of strain or of carriers hasn't been checked against measurements.", "fault_energy_mJ_per_m2": {"r2SCAN": 4.8, "HSE06": 4.5, "PBEsol": 2.7, "LDA": 1.7}, "agreement": "A method is within 2 of zero, so the sign is unsure. They span 3.1, or 91% of their mean size.", "band_edges": {"about": "These are one-electron levels of the repeated cell, with no exciton. Each shift is from the perfect crystal's edge, aligned by the atoms' potentials midway between faults, and a narrowing over the gap means that the bands overlap. r²SCAN looked for the edges at the crystal's valleys and along lines of the plane's zone, and the other functionals took its best k-points, which are in the cell's first two reciprocal vectors. A share is a level's within 6 Å of a fault's middle, where 27% of the atoms lie. A level that the fault binds weakly or repels depends on the faults' spacing, and on the field that their steps of potential leave between them. A shift away from the gap comes from the repetition, and a lone fault has none. Against 12 measured falls of an exciton's energy at stacking faults, HSE06's narrowing had a median error of 23% (0.03 eV). It was within 15% for six of seven faults in 4H-SiC and 78% too large for the (4,1) fault, and 31 to 52% too small in GaN, ZnO and GaAs. Other boundaries' levels weren't checked. Cells half as long again moved five narrowings by 0.02 eV (14%) on average, and more than doubled 3C-SiC's, which is polar.", "HSE06": {"perfect_gap_eV": 2.052, "narrowing_eV": 0.006, "last_filled_level": {"shift_eV": 0.002, "share_near_a_fault": 0.27, "k_in_the_plane": [0.0, 0.0]}, "first_empty_level": {"shift_eV": -0.005, "share_near_a_fault": 0.29, "k_in_the_plane": [0.0, 0.0]}}, "r2SCAN": {"perfect_gap_eV": 1.503, "narrowing_eV": 0.007, "last_filled_level": {"shift_eV": 0.001, "share_near_a_fault": 0.27, "k_in_the_plane": [0.0, 0.0]}, "first_empty_level": {"shift_eV": -0.005, "share_near_a_fault": 0.28, "k_in_the_plane": [0.0, 0.0]}}, "TASK": {"perfect_gap_eV": 2.625, "narrowing_eV": 0.009, "last_filled_level": {"shift_eV": 0.002, "share_near_a_fault": 0.28, "k_in_the_plane": [0.0, 0.0]}, "first_empty_level": {"shift_eV": -0.007, "share_near_a_fault": 0.3, "k_in_the_plane": [0.0, 0.0]}}, "agreement_on_the_narrowing": "Every method is within 0.01 of zero."}, "rise_in_an_electron's_potential_energy_across_the_fault_towards_the_cation_face_eV": {"r2SCAN": -0.03, "HSE06": -0.032, "PBEsol": -0.026, "LDA": -0.023}, "at_the_fault_r2SCAN": {"energy_for_each_cell_of_the_plane_meV": 4.5, "area_of_that_cell_ang2": 15.02, "on_the_coarser_mesh_mJ_per_m2": 4.9, "expansion_along_the_normal_ang": 0.006, "layers_by_cubic_or_hexagonal_stacking": "hhhhhhhchhhhhhh", "nearest_inequivalent_atoms": [{"element": "Cd", "height_ang": -4.78, "stacking": "hexagonal", "neighbours_ang": "3 S at 2.567, 1 S at 2.584", "bader_charge_e": 0.95}, {"element": "S", "height_ang": -2.19, "stacking": "hexagonal", "neighbours_ang": "3 Cd at 2.567, 1 Cd at 2.584", "bader_charge_e": -0.94}, {"element": "Cd", "height_ang": -1.29, "stacking": "cubic", "neighbours_ang": "3 S at 2.567, 1 S at 2.585", "bader_charge_e": 0.95}, {"element": "S", "height_ang": 1.29, "stacking": "cubic", "neighbours_ang": "3 Cd at 2.568, 1 Cd at 2.585", "bader_charge_e": -0.95}, {"element": "Cd", "height_ang": 2.19, "stacking": "hexagonal", "neighbours_ang": "3 S at 2.568, 1 S at 2.584", "bader_charge_e": 0.94}, {"element": "S", "height_ang": 4.78, "stacking": "hexagonal", "neighbours_ang": "3 Cd at 2.567, 1 Cd at 2.584", "bader_charge_e": -0.95}]}, "perfect_crystal_r2SCAN": {"space_group": "P6_3mc (186)", "unstrained_cell_to_which_the_indices_refer": {"a_ang": 4.164, "b_ang": 4.164, "c_ang": 6.765, "alpha": 90.0, "beta": 90.0, "gamma": 120.0}, "bulk_modulus_at_fixed_shape_and_sites_GPa": 60, "unstrained_gap_eV": 1.64, "stress_xx_yy_zz_GPa_tension_positive": [1.2, 1.2, 2.7], "atoms": [{"element": "S", "neighbours_ang": "3 Cd at 2.567, 1 Cd at 2.584", "bader_charge_e": -0.95}, {"element": "Cd", "neighbours_ang": "3 S at 2.567, 1 S at 2.584", "bader_charge_e": 0.95}]}, "structure_r2SCAN": {"space_group": "R3m (160)", "cell_ang": [[4.164, 0.0, 0.0], [2.082, 3.606, 0.0], [-2.082, 1.202, 52.266]], "atoms_ang": ["Cd 0.000 0.000 -0.002", "S 2.082 3.606 2.582", "Cd 2.082 1.202 3.482", "S 2.082 1.202 6.066", "Cd 2.082 3.606 6.966", "S 2.082 3.606 9.550", "Cd 2.082 1.202 10.450", "S 2.082 1.202 13.034", "Cd 2.082 3.606 13.934", "S 2.082 3.606 16.518", "Cd 2.082 1.202 17.418", "S 2.082 1.202 20.003", "Cd 2.082 3.606 20.903", "S 2.082 3.606 23.487", "Cd 2.082 1.202 24.386", "S 2.082 1.202 26.971", "Cd 0.000 2.404 27.875", "S 0.000 2.404 30.459", "Cd 2.082 1.202 31.359", "S 2.082 1.202 33.943", "Cd 0.000 2.404 34.843", "S 0.000 2.404 37.427", "Cd 2.082 1.202 38.327", "S 2.082 1.202 40.911", "Cd 0.000 2.404 41.811", "S 0.000 2.404 44.396", "Cd 2.082 1.202 45.296", "S 2.082 1.202 47.880", "Cd 0.000 2.404 48.780", "S 0.000 2.404 51.364"]}, "run_times": ["r²SCAN relaxation of the perfect crystal, in the DFT code (4 atoms): 13 s on 8 vCPUs (AMD EPYC).", "r²SCAN relaxation of a fault, with single points of it and of the perfect crystal, in the DFT code (30 atoms): 193 s on 16 vCPUs (Intel Xeon).", "HSE06 single points on r²SCAN's structures, in the DFT code (32 atoms): 624 s on 16 vCPUs (Intel Xeon).", "PBEsol search for the perfect crystal's volume, in the DFT code (4 atoms): 5 s on 8 vCPUs (AMD EPYC).", "PBEsol single points on r²SCAN's structures, in the DFT code (30 atoms): 62 s on 16 vCPUs (Intel Xeon).", "LDA search for the perfect crystal's volume, in the DFT code (4 atoms): 4 s on 8 vCPUs (AMD EPYC).", "LDA single points on r²SCAN's structures, in the DFT code (30 atoms): 99 s on 16 vCPUs (Intel Xeon).", "TASK single points on r²SCAN's structures, in the DFT code (30 atoms): 381 s on 16 vCPUs (Intel Xeon)."]}